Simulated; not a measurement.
{"formula": "BaZn", "space_group": "Pm-3m", "property": "Bader charges", "method": {"name": "r²SCAN, with Bader's analysis of the density", "program": "our DFT code", "known_error": "In our tests on over 100 crystals, our DFT code's and VASP's mean charges of an element differed by 0.01 e in the median, and by about 0.3 e at most, in perchlorates, where our DFT code's match a calculation with all the electrons."}, "notes": ["A Bader charge is not an oxidation state: in a salt it's usually smaller, and in an alloy it also counts how the atoms share the space.", "Our own script averages the atoms' charges, and gives any maximum of the density on a bond between two like atoms of a non-metal or metalloid to those atoms.", "Electrons between the atoms, as in an electride, count as an atom's unless the density has a maximum there.", "The remaining notes are on the crystal's structure and ground state.", "A real form can lie above another if it is made at high pressure or temperature. DFT can also misrank two forms, as r²SCAN puts rutile above anatase, and hcp Co above bcc."], "caution": "The crystal's structure or ground state is in some doubt; see the notes after the results.", "structure": {"cell": {"a": 4.08}, "sites": [["Ba", "1a", 0, 0, 0], ["Zn", "1b", 0.5, 0.5, 0.5]], "relaxed_in": "r²SCAN", "starting_structure": "a calculated one from the Materials Project"}, "values": {"mean_charges_e": {"Ba": 1.04, "Zn": -1.04}, "mean_basin_volumes_Å3": {"Ba": 31.4, "Zn": 36.5}}, "ground_state": {"method": "r²SCAN", "program": "our DFT code", "energy_above_hull_meV_per_atom": 31, "magnetic_order": "none"}, "notes_on_the_results": {"notes": ["The remaining notes are on the crystal's structure and ground state.", "Another structure of this formula, one built by analogy with a form of SrZn, in space group Pnma, lies 19 meV per atom below the crystal."]}, "run_times": {"this_property": ["Our DFT code, r²SCAN single point with Bader charges (2 atoms, 3,456 k-points): 5 s on 4 vCPUs (AMD EPYC)."]}}